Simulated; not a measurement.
{"formula": "VMoTe4", "space_group": "Cm", "property": "orbital make-up of the electronic states", "method": {"name": "r²SCAN+rVV10, with Löwdin's projections of the states", "program": "our DFT code", "known_error": "In our tests on 61 crystals, our DFT code and VASP agreed within 0.05 eV on a centre and 1 point on a share nine times in ten, but another choice of orbitals often changes a share by 10 to 60% of itself, and typically moves a centre by 0.1 eV, or by 0.3 for an early metal's d and 0.7 for a metal's p."}, "notes": ["Our DFT code projects the states on free atoms' orbitals, made orthogonal by Löwdin's method, and our own script averages over energy, so counts and shares are approximate.", "A shell's centre is the mean energy of the middle 80% of its filled states, over all its element's atoms, and its marks are the means around their 10% and 90% points. Its count includes its share of the bonds, so a formally empty shell has one too.", "Energies are from the Fermi level, and states are counted down to −17 eV. A shell may have gaps between its marks, so its centre is a mean and needn't be a level. Weight in a distant band can pull a mark far out, and the centre too.", "Densities of states are of both spins, and are converged to about 5%, except beside narrow peaks and in dips. Those at the Fermi level are averaged over about 0.1 eV, so beside a steep edge they take in its tail.", "The rest of the states lies in shells that aren't named, such as most elements' outer s, or in no orbital, as between the atoms. Most metals' empty p shells aren't projected on, so their neighbours' counts and shares take in part of that weight.", "These states are calculated without spin–orbit coupling, which would split Te 5p.", "The remaining notes are on the crystal's structure and ground state.", "r²SCAN+rVV10 can give a metal moments that are too large, or that the real one lacks, and can choose the wrong order."], "caution": "The crystal's structure or ground state is in some doubt; see the notes after the results.", "values": {"filled_shells": {"V 3d": {"electrons_per_atom": 4.0, "centre_eV": -1.66, "lower_mark_eV": -4.6, "upper_mark_eV": -0.4}, "Mo 4d": {"electrons_per_atom": 5.5, "centre_eV": -2.41, "lower_mark_eV": -6.1, "upper_mark_eV": -0.6}, "Te 5s": {"electrons_per_atom": 1.8, "centre_eV": -11.39, "lower_mark_eV": -12.6, "upper_mark_eV": -7.4}, "Te 5p": {"electrons_per_atom": 4.1, "centre_eV": -3.11, "lower_mark_eV": -5.3, "upper_mark_eV": -1.0}}, "states_at_the_fermi_level_per_eV_per_atom": 0.31, "mean_states_per_eV_per_atom_in_ranges_from_the_fermi_level": {"−1.5 to 0 eV": 0.78, "−0.3 to 0 eV": 0.4, "0 to 0.3 eV": 0.36, "0 to 1.5 eV": 0.53}, "shares_at_the_fermi_level_percent": {"Te 5p": 43, "V 3d": 27, "Mo 4d": 26, "Te 5s": 2, "the rest": 2}, "states_at_the_fermi_level_per_eV_per_atom_of_its_element": {"V 3d": 0.52, "Mo 4d": 0.48, "Te 5s": 0.01, "Te 5p": 0.2}}, "structure": {"cell": {"a": 14.279, "b": 3.498, "c": 6.411, "beta": 110.91}, "sites": [["V", "2a", 0, 0, 0], ["Mo", "2a", 0.4864, 0, 0.6254], ["Te", "2a", 0.0963, 0, 0.465], ["Te", "2a", 0.3925, 0, 0.1564], ["Te", "2a", 0.6424, 0, 0.0126], ["Te", "2a", 0.8423, 0, 0.6199]], "relaxed_in": "r²SCAN+rVV10", "starting_structure": "a calculated one from the Alexandria database"}, "ground_state": {"method": "r²SCAN+rVV10", "program": "our DFT code", "energy_above_hull_meV_per_atom": 93, "magnetic_order": "antiferromagnetic"}, "notes_on_the_results": {"notes": ["Within 1.5 eV of the Fermi level the density of states, per eV and atom and averaged over about 0.1 eV, is highest (1.03) at −0.65 eV. Within 1.5 eV of the Fermi level it is lowest (0.25) at +0.35 eV.", "The remaining notes are on the crystal's structure and ground state.", "Another structure of this formula, one from OQMD in space group P-6m2, lies 23 meV per atom below the crystal."]}, "run_times": {"this_property": ["Our DFT code, r²SCAN+rVV10 single point with density of states (12 atoms, 11×11×11 k-mesh, 19×19×19 k-mesh for the density of states, spin-polarised): 14 min on 16 vCPUs (AMD EPYC)."]}}